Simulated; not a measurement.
{"material": "P6₃/mmc Ti₂AlN(0001) on Pnma GeSe(100)", "family": "metals on semiconductors and insulators", "design": {"substrate": "GeSe", "film": "Ti2AlN", "fit": 1}, "method": "One abrupt interface between two stoichiometric slabs in vacuum, at 0 K, with the film strained to the substrate. Indices are on the axes of each space group's standard setting. Each crystal was relaxed beforehand in r²SCAN+rVV10 in VASP. The learned potential PET-MAD ranked its faces and endings, and with D3 chose the arrangement, and but for magnetic metals and some other magnets set the film's thinning and inner displacements and each slab's far face, which DFT holds as they are. r²SCAN+rVV10 in our DFT code (PAW, 480 eV, dipole correction) relaxed up to 6 Å on each side of the interface, and the same atoms of each slab alone, for up to three pairs of endings. The values are those of the pair with the highest work of separation less the cost of its two cuts, which is the potential's less what the bare slabs gain in DFT. Band edges are those of the unstrained bulk crystals in HSE06, plus any spin–orbit shift from r²SCAN in VASP, lined up by the atoms' potentials in each slab's middle, and followed to the interface along any field there.", "check_against_measurements": {"summary": "The barriers were compared with published measurements on 249 pairs, whatever face was measured and with a pair's two barriers related by its measured gap, and were 0.45 eV off for electrons and 0.53 for holes (root mean square), with the largest misses on wide gaps. Their differences between two substrates under one metal beat predicting none, though for electrons only narrowly without the gaps of over 5 eV, but those between two metals on one substrate didn't: they were 0.44 eV off against 0.38, though 70% of those measured at 0.2 eV or more had the right sign. The works were compared with those of 62 pairs, mostly from liquid drops on ceramics or glass and then raised by 28% (the median by which the solid metals' calculated surface energies exceed their liquids' measured surface tensions), and were 0.76 J/m² too high on average, most of all on nitrides, SiC and diamond, and their differences were worse than predicting none (1.04 against 0.54 J/m²). The dipole is unchecked. Where two metals' barriers were calculated to differ by 0.65 eV or more, the measured difference was typically a third of that, so a ranking of metals is the calculation's, and may not hold in real contacts. The 25 electron barriers that were calculated at 0.6 eV or less, with 1.5 eV or more for holes, were 0.5 eV too low on average. About a fifth of the library was added after this comparison: most of its magnets, ordered alloys and semimetals, every crystal of over 24 atoms, and those with Pr, Nd or a noble gas. Eleven electron barriers with those metals, seven of them Cr's, were then 0.77 eV off, or 0.43 without Cr on BN, which was 2.2 eV too low. Three more were stopped unfinished.", "properties": {"electron barrier": {"bar": "missed, with an error in a change of substrate of 0.63 eV, against a bar of 0.40 and 1.31 for predicting no change", "least_change_taken_as_resolved": "0.65 eV"}, "hole barrier": {"bar": "missed, with an error in a change of substrate of 0.80 eV, against a bar of 0.40 and 1.71 for predicting no change", "least_change_taken_as_resolved": "0.8 eV"}}, "failed": {"a barrier's change between two metals on one substrate": "an error of 0.44 eV, against a bar of 0.40 and 0.38 for predicting no change", "work of separation": "an error in a change of 1.04 J/m², against a bar of 0.45 and 0.54 for predicting no change"}}, "known_limit": "Against measurements of liquid metals on crystals with a gap, this method's works of separation did worse than predicting no change. They are those of ideal, clean faces, and can be many times the measured ones, above all on diamond, SiC and nitrides.", "warnings": ["Nothing tests how far the two crystals would react in time, or whether this interface could be grown. Other faces, endings or oxygen contents can give very different values."], "caution": "Some of these results are doubtful; see the notes after them.", "substrate": {"formula": "GeSe", "space_group": "Pnma", "lattice_lengths_A": [10.904, 3.785, 4.571], "face": "(100)", "cells_in_the_ending": 1, "outer_planes_before_relaxing": "GeSe, GeSe at 2.6 Å", "on_the_relaxed_bare_face": "each element's outermost atom lies at a depth of 0.0 Å for Ge and 0.2 Å for Se", "hse06_gap_eV": 1.33, "r2scan_rvv10_gap_without_spin_orbit_coupling_eV": 1.04, "spin_orbit_coupling_included": true, "bare_ionisation_energy_eV": 4.97, "bare_electron_affinity_eV": 3.63}, "film": {"formula": "Ti2AlN", "space_group": "P6_3/mmc", "lattice_lengths_A": [2.975, 2.975, 13.605], "face": "(0001)", "cells_in_the_ending": 1, "outer_planes_before_relaxing": "Ti, N at 1.2 Å, Ti at 2.3 Å", "on_the_relaxed_bare_face": "each element's outermost atom lies at a depth of 0.0 Å for Ti, 1.1 Å for N and 4.5 Å for Al", "note": "The lattice lengths are the unstrained crystal's, and the bare levels the strained film's.", "bare_work_function_eV": 4.88}, "fit": "9 cells of Ti₂AlN(0001) on 4 of GeSe(100), with [2-1-10] along [021], in 69.2 Å² and 152 atoms; the film is strained by +2.4% and −2.1% in the plane and +0.0% along its normal", "values": {"electron_barrier_eV": 0.8, "hole_barrier_eV": 0.53, "work_of_separation_J_per_m2": 3.25, "shortest_distance_across_A": 2.45, "interface_dipole_eV": 0.45}, "standard_errors": {}, "definitions": {"electron_barrier_eV": "The substrate's conduction edge less the Fermi level.", "hole_barrier_eV": "The Fermi level less the substrate's valence edge.", "work_of_separation_J_per_m2": "The energy to part the interface into two relaxed slabs, with the film still strained.", "shortest_distance_across_A": "The shortest distance between an atom of the substrate and one of the film.", "interface_dipole_eV": "How far joining raises the film's levels against the substrate's, from where a common vacuum level puts them."}, "search": ["the learned potential PET-MAD, with D3's dispersion, relaxed 32 placings of 2 pairs of endings, and has a work of separation of 3.70 J/m² for this one", "GeSe ends, before relaxing and in one cell of its face, in GeSe, GeSe at 2.6 Å", "Ti₂AlN ends, before relaxing and in one cell of its face, in Ti, N at 1.2 Å, Ti at 2.3 Å"], "other_endings": [], "bonding": "shortest distance across 2.45 Å (Ti–Se, the film's atom first); contacts within 1.17 times their covalent radii and 0.7 Å of both atoms' shortest: Ti–Se 17.3 per nm² at 2.45–2.77 Å, Ti–Ge 17.3 per nm² at 2.61–3.10 Å", "structure": {"cell_A": [[7.571, 4.571, 0.0], [-7.571, 4.571, 0.0], [0.0, 0.0, 51.84]], "symbols": "Ge Se Se Ge Ge Se Se Ge Ge Se Se Ge Ge Se Se Ge Ge Se Se Ge Ge Se Se Ge Ge Se Se Ge Ge Se Se Ge Ge Se Se Ge Ge Se Se Ge Ge Se Se Ge Ge Se Se Ge Ge Se Se Ge Ge Se Se Ge Ge Se Se Ge Ge Se Se Ge Ge Se Se Ge Ge Se Se Ge Ge Se Se Ge Ge Se Se Ge Al Ti N Ti Al Ti N Ti Al Ti N Ti Al Ti N Ti Al Ti N Ti Al Ti N Ti Al Ti N Ti Al Ti N Ti Al Ti N Ti Al Ti N Ti Al Ti N Ti Al Ti N Ti Al Ti N Ti Al Ti N Ti Al Ti N Ti Al Ti N Ti Al Ti N Ti Al Ti N Ti", "substrate_atoms": 80, "positions_from_the_learned_potential_A": [[-0.95, 7.39, 6.8], [4.73, 4.54, 7.01], [-0.95, 6.83, 9.27], [-2.84, 5.12, 9.49], [6.62, 4.04, 12.31], [-2.84, 6.91, 12.58], [-0.95, 4.62, 14.81], [-2.84, 6.33, 15.08], [-0.95, 7.39, 17.77], [4.73, 4.52, 18.03], [-0.95, 6.81, 20.26], [-2.84, 5.1, 20.53], [6.62, 4.04, 23.22], [-2.84, 6.91, 23.49], [-0.95, 4.62, 25.72], [-2.84, 6.33, 25.98], [-0.93, 7.44, 29.14], [4.5, 4.56, 29.48], [-0.7, 7.25, 31.83], [-0.61, 4.13, 31.66], [2.83, 2.82, 6.8], [0.94, 4.54, 7.01], [2.84, 2.26, 9.27], [-6.63, 5.12, 9.49], [2.84, 4.04, 12.31], [0.95, 2.34, 12.58], [-4.73, 4.62, 14.81], [0.95, 1.75, 15.08], [2.84, 2.82, 17.77], [0.95, 4.52, 18.03], [2.84, 2.23, 20.26], [-6.62, 5.1, 20.53], [2.84, 4.04, 23.22], [0.95, 2.34, 23.49], [-4.73, 4.62, 25.72], [0.95, 1.75, 25.98], [2.36, 3.15, 29.04], [0.89, 5.17, 28.9], [-3.39, 5.68, 31.85], [-5.82, 4.84, 31.5], [2.83, 7.39, 6.8], [-6.63, 4.54, 7.01], [2.84, 6.83, 9.27], [0.94, 5.12, 9.49], [-4.73, 4.04, 12.31], [0.95, 6.91, 12.58], [2.84, 4.62, 14.81], [0.95, 6.33, 15.08], [2.84, 7.39, 17.77], [-6.62, 4.52, 18.03], [2.84, 6.81, 20.26], [0.95, 5.1, 20.53], [-4.73, 4.04, 23.22], [0.95, 6.91, 23.49], [2.84, 4.62, 25.72], [0.95, 6.33, 25.98], [-4.59, 3.23, 28.08], [-6.61, 4.58, 29.11], [2.83, 7.02, 31.76], [1.7, 2.99, 31.63], [-0.95, 2.82, 6.8], [-2.84, 4.54, 7.01], [-0.95, 2.26, 9.27], [4.73, 5.12, 9.49], [-0.95, 4.04, 12.31], [-2.84, 2.34, 12.58], [6.62, 4.62, 14.81], [-2.84, 1.75, 15.08], [-0.95, 2.82, 17.77], [-2.84, 4.52, 18.03], [-0.95, 2.23, 20.26], [4.73, 5.1, 20.53], [-0.95, 4.04, 23.22], [-2.84, 2.34, 23.49], [6.62, 4.62, 25.72], [-2.84, 1.75, 25.98], [-0.98, 3.51, 29.19], [-2.95, 4.92, 28.79], [-1.03, 1.37, 31.88], [3.93, 4.34, 31.77], [4.24, 4.24, 45.04], [3.41, 2.72, 42.81], [2.58, 4.24, 41.65], [4.26, 4.24, 40.49], [3.44, 2.72, 38.28], [4.28, 4.23, 36.07], [2.58, 4.24, 34.96], [3.4, 2.72, 33.74], [-0.81, 1.19, 45.04], [5.94, 4.24, 42.81], [5.1, 5.77, 41.65], [-0.78, 1.2, 40.49], [5.96, 4.25, 38.28], [-0.78, 1.18, 36.06], [5.1, 5.75, 34.93], [5.91, 4.23, 33.68], [1.71, 2.72, 45.04], [0.89, 1.19, 42.81], [0.05, 2.72, 41.65], [1.74, 2.72, 40.49], [0.91, 1.2, 38.28], [1.74, 2.71, 36.08], [0.05, 2.72, 34.94], [0.87, 1.22, 33.72], [-0.81, 7.29, 45.04], [-1.63, 5.77, 42.81], [-2.47, 7.29, 41.65], [-0.78, 7.29, 40.49], [-1.61, 5.77, 38.28], [-0.78, 7.29, 36.02], [-2.47, 7.27, 34.87], [-1.6, 5.71, 33.69], [-5.86, 4.24, 45.04], [0.89, 7.29, 42.81], [0.05, 8.82, 41.65], [-5.83, 4.24, 40.49], [0.91, 7.29, 38.28], [-5.84, 4.25, 36.06], [0.05, 8.81, 34.86], [0.95, 7.34, 33.67], [-3.33, 5.76, 45.04], [-4.16, 4.24, 42.81], [-4.99, 5.77, 41.65], [-3.31, 5.77, 40.49], [-4.13, 4.25, 38.28], [-3.3, 5.77, 36.05], [-5.0, 5.76, 34.9], [-4.17, 4.22, 33.76], [1.71, 5.76, 45.04], [0.89, 4.24, 42.81], [0.05, 5.77, 41.65], [1.74, 5.77, 40.49], [0.91, 4.25, 38.28], [1.72, 5.77, 36.08], [0.06, 5.79, 34.88], [0.89, 4.22, 33.81], [-3.33, 2.72, 45.04], [3.41, 5.77, 42.81], [2.58, 7.29, 41.65], [-3.31, 2.72, 40.49], [3.44, 5.77, 38.28], [-3.3, 2.73, 36.1], [2.57, 7.3, 34.97], [3.4, 5.77, 33.85], [-0.81, 4.24, 45.04], [-1.63, 2.72, 42.81], [-2.47, 4.24, 41.65], [-0.78, 4.24, 40.49], [-1.61, 2.72, 38.28], [-0.79, 4.26, 36.09], [-2.48, 4.26, 34.93], [-1.63, 2.74, 33.85]], "relaxed_positions_A": [[-0.95, 7.39, 6.8], [4.73, 4.54, 7.01], [-0.95, 6.83, 9.27], [-2.84, 5.12, 9.49], [6.62, 4.04, 12.31], [-2.84, 6.91, 12.58], [-0.95, 4.62, 14.81], [-2.84, 6.33, 15.08], [-0.95, 7.39, 17.77], [4.73, 4.52, 18.03], [-0.95, 6.81, 20.26], [-2.84, 5.1, 20.53], [6.62, 4.04, 23.22], [-2.84, 6.91, 23.49], [-0.95, 4.62, 25.72], [-2.84, 6.33, 25.98], [-0.81, 7.3, 29.0], [4.46, 4.47, 29.49], [-0.63, 7.24, 31.84], [-0.58, 4.11, 31.66], [2.83, 2.82, 6.8], [0.94, 4.54, 7.01], [2.84, 2.26, 9.27], [-6.63, 5.12, 9.49], [2.84, 4.04, 12.31], [0.95, 2.34, 12.58], [-4.73, 4.62, 14.81], [0.95, 1.75, 15.08], [2.84, 2.82, 17.77], [0.95, 4.52, 18.03], [2.84, 2.23, 20.26], [-6.62, 5.1, 20.53], [2.84, 4.04, 23.22], [0.95, 2.34, 23.49], [-4.73, 4.62, 25.72], [0.95, 1.75, 25.98], [2.34, 3.15, 29.05], [0.83, 5.2, 28.85], [-3.36, 5.65, 31.9], [-5.74, 4.83, 31.54], [2.83, 7.39, 6.8], [-6.63, 4.54, 7.01], [2.84, 6.83, 9.27], [0.94, 5.12, 9.49], [-4.73, 4.04, 12.31], [0.95, 6.91, 12.58], [2.84, 4.62, 14.81], [0.95, 6.33, 15.08], [2.84, 7.39, 17.77], [-6.62, 4.52, 18.03], [2.84, 6.81, 20.26], [0.95, 5.1, 20.53], [-4.73, 4.04, 23.22], [0.95, 6.91, 23.49], [2.84, 4.62, 25.72], [0.95, 6.33, 25.98], [-4.66, 3.23, 28.03], [-6.7, 4.5, 28.87], [2.99, 7.02, 31.82], [1.74, 3.03, 31.65], [-0.95, 2.82, 6.8], [-2.84, 4.54, 7.01], [-0.95, 2.26, 9.27], [4.73, 5.12, 9.49], [-0.95, 4.04, 12.31], [-2.84, 2.34, 12.58], [6.62, 4.62, 14.81], [-2.84, 1.75, 15.08], [-0.95, 2.82, 17.77], [-2.84, 4.52, 18.03], [-0.95, 2.23, 20.26], [4.73, 5.1, 20.53], [-0.95, 4.04, 23.22], [-2.84, 2.34, 23.49], [6.62, 4.62, 25.72], [-2.84, 1.75, 25.98], [-1.03, 3.5, 29.18], [-3.01, 4.92, 28.77], [-1.0, 1.37, 31.9], [4.02, 4.32, 31.8], [4.28, 4.25, 45.13], [3.45, 2.72, 42.9], [2.62, 4.25, 41.73], [4.3, 4.25, 40.57], [3.48, 2.73, 38.37], [4.29, 4.23, 36.12], [2.6, 4.24, 35.01], [3.42, 2.7, 33.76], [-0.77, 1.2, 45.13], [5.98, 4.25, 42.9], [5.14, 5.77, 41.73], [-0.74, 1.2, 40.57], [6.0, 4.25, 38.37], [-0.76, 1.19, 36.13], [5.11, 5.76, 34.98], [5.94, 4.22, 33.73], [1.75, 2.72, 45.13], [0.93, 1.2, 42.9], [0.09, 2.73, 41.73], [1.78, 2.73, 40.57], [0.95, 1.21, 38.37], [1.76, 2.72, 36.15], [0.07, 2.74, 34.99], [0.87, 1.23, 33.8], [-0.77, 7.29, 45.13], [-1.59, 5.77, 42.9], [-2.43, 7.3, 41.73], [-0.74, 7.3, 40.57], [-1.57, 5.78, 38.37], [-0.75, 7.3, 36.08], [-2.44, 7.28, 34.92], [-1.58, 5.74, 33.74], [-5.82, 4.25, 45.13], [0.93, 7.3, 42.9], [0.09, 8.82, 41.73], [-5.79, 4.25, 40.57], [0.95, 7.3, 38.37], [-5.82, 4.25, 36.13], [0.08, 8.81, 34.93], [0.99, 7.34, 33.7], [-3.29, 5.77, 45.13], [-4.12, 4.25, 42.9], [-4.95, 5.77, 41.73], [-3.27, 5.77, 40.57], [-4.09, 4.25, 38.37], [-3.28, 5.78, 36.12], [-4.97, 5.78, 34.97], [-4.14, 4.25, 33.85], [1.75, 5.77, 45.13], [0.93, 4.25, 42.9], [0.09, 5.77, 41.73], [1.78, 5.77, 40.57], [0.95, 4.25, 38.37], [1.75, 5.79, 36.15], [0.09, 5.79, 34.95], [0.9, 4.25, 33.87], [-3.29, 2.72, 45.13], [3.45, 5.77, 42.9], [2.62, 7.3, 41.73], [-3.27, 2.73, 40.57], [3.48, 5.78, 38.37], [-3.27, 2.73, 36.17], [2.6, 7.3, 35.03], [3.4, 5.77, 33.89], [-0.77, 4.25, 45.13], [-1.59, 2.72, 42.9], [-2.43, 4.25, 41.73], [-0.74, 4.25, 40.57], [-1.57, 2.73, 38.37], [-0.77, 4.27, 36.14], [-2.46, 4.26, 34.98], [-1.62, 2.73, 33.87]], "largest_force_eV_per_A": 0.046}, "notes_on_the_results": {"warnings": ["The joined cell has rearranged, moving an atom of Ge in GeSe by 2.5 Å, and another search could end elsewhere.", "The calculated cell of GeSe differs in shape from its measured one by over 5%, so the fit and the strains may not be the real crystal's."]}, "run_times": ["structure search with the learned potential PET-MAD and D3 (152 atoms): 407 s on 16 vCPUs (Intel Xeon).", "r²SCAN+rVV10 potentials and edges of a bulk crystal in our DFT code (8 atoms): 7 s on 16 vCPUs (AMD EPYC).", "HSE06 band edges of a bulk crystal in our DFT code (8 atoms): 10 s on 16 vCPUs (AMD EPYC).", "r²SCAN+rVV10 relaxation of a slab in our DFT code, 3 runs (72 to 152 atoms): 75 to 546 s each on 16 vCPUs (AMD EPYC, Intel Xeon).", "r²SCAN+rVV10 single point of a slab in our DFT code, 3 runs (72 to 152 atoms): 118 to 461 s each on 16 vCPUs (AMD EPYC, Intel Xeon)."]}